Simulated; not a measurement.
{"formula": "Y3Ni2Al9", "space_group": "Immm", "property": "Bader charges", "method": {"name": "r²SCAN, with Bader's analysis of the density", "program": "our DFT code", "known_error": "In our tests on over 100 crystals, our DFT code's and VASP's mean charges of an element differed by 0.01 e in the median, and by about 0.3 e at most, in perchlorates, where our DFT code's match a calculation with all the electrons."}, "notes": ["Sites are numbered by element in the order of the structure's list, and are given only where an element's atoms differ by 0.05 e or more.", "A Bader charge is not an oxidation state: in a salt it's usually smaller, and in an alloy it also counts how the atoms share the space.", "Our own script averages the atoms' charges, and gives any maximum of the density on a bond between two like atoms of a non-metal or metalloid to those atoms.", "Electrons between the atoms, as in an electride, count as an atom's unless the density has a maximum there."], "values": {"mean_charges_e": {"Y": 1.53, "Ni": -2.23, "Al": -0.01}, "charges_of_unlike_sites_e": {"Y1": 1.5, "Y2": 1.55, "Al1": -0.14, "Al2": 0.19, "Al3": -0.18}, "mean_basin_volumes_Å3": {"Y": 16.0, "Ni": 23.0, "Al": 17.5}}, "structure": {"cell": {"a": 4.201, "b": 9.894, "c": 12.108}, "sites": [["Y", "2a", 0, 0, 0], ["Y", "4i", 0, 0, 0.3127], ["Ni", "4h", 0, 0.2118, 0.5], ["Al", "2d", 0.5, 0, 0.5], ["Al", "8l", 0, 0.2815, 0.1198], ["Al", "8l", 0, 0.3646, 0.3422]], "relaxed_in": "r²SCAN", "starting_structure": "a calculated one from the Alexandria database"}, "ground_state": {"method": "r²SCAN", "program": "our DFT code", "energy_above_hull_meV_per_atom": 53, "magnetic_order": "none"}, "run_times": {"this_property": ["Our DFT code, r²SCAN single point with Bader charges (14 atoms, 375 k-points): 26 s on 16 vCPUs (AMD EPYC)."]}}